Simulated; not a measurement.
{"formula": "K3Er2TmO6", "space_group": "C2/m", "property": "relaxed structure and formation energy", "method": {"name": "r²SCAN", "program": "our DFT code", "known_error": "On compounds of trivalent lanthanides with 4f in the core in our tests, it missed measured volumes by 1.5% and five formation enthalpies by 0.1 eV per atom on average. Its competing phases and elements may have used any of our builds. Put on one zero, their energies agreed within 0.13 meV per atom in nine of ten, but about one magnetic run in fifty ended in another state."}, "notes": ["A learned potential took the relaxation's first steps, and DFT finished it. No distortion of lower symmetry was looked for, except any that an order of spins or orbitals brings, so the crystal may be unstable against one.", "The hull is built from a list of measured and predicted phases of these elements, in the same method. Most of those were relaxed by a learned potential and then loosely by DFT, which in a few left the potential's cell as it was.", "A label such as K1 counts that element's sites, in the structure's order.", "The formation energy is relative to bcc K, hcp Er (taken without spin, though weak 5d moments would lower that metal by about 20 meV per atom in r²SCAN with 4f frozen), hcp Tm (taken without spin, though weak 5d moments would lower that metal by about 25 meV per atom in r²SCAN with 4f frozen) and O₂ molecules.", "Our list of phases has no other structure of this formula, so none was compared.", "Er and Tm are calculated as trivalent, with their 4f electrons held in the core, so those moments and levels are left out. Their PAW files are pslibrary's, regenerated with an added f projector that was set by agreement with VASP.", "Holding 4f in the core leaves false steps in formation energy from one lanthanide to the next. In our tests against measurement, and relative to La₂O₃, the sesquioxides in plain r²SCAN are bound too weakly by 0.4 eV for each Pr, 0.25 for Nd and 0.1 for Sm, and too strongly by up to 0.1 for Tb to Er and 0.2 for Tm. Gd's and Lu's, with 4f in the valence, are 0.15 and 0.2 too weak on that scale. The steps are smaller in alloys. The energy above the hull mostly cancels these steps. A frozen 4f shell overstates the lanthanides' contraction. In our r²SCAN tests against measured cells, insulators' volumes were typically 2% too large with Pr or Nd and 1 to 2% too small with Dy to Tm, against 0.5% too large with Y, La or Lu. Tm's empty 4f level may really lie below the conduction band, and narrow the gap.", "The gap in r²SCAN is usually too narrow, unless a real 4f level lies inside it."], "values": {"formation_energy_eV_per_atom": -3.087, "energy_above_hull_meV_per_atom": 0, "band_gap_eV": 4.61, "gap_is_direct": false, "least_direct_gap_eV": 4.74, "density_g_per_cm3": 6.41, "volume_Å3_per_atom": 15.48, "magnetic_order_without_4f_moments": "none", "dimensions_of_bonding": 3, "is_polar": false, "nearest_neighbours_Å": {"Tm–O": 2.26, "Er–O": 2.27, "K–O": 2.76}, "neighbours": {"K1": "6 O (4 at 2.77 and 2 at 2.78 Å) [KO₆ octahedron, angles 75 to 105°]", "K2": "6 O (2 at 2.76, 2 at 2.77 and 2 at 2.78 Å) [KO₆ octahedron, angles 75 to 104°]", "Er": "6 O at 2.27 Å [ErO₆ octahedron, angles 83 to 97°]", "Tm": "6 O at 2.26 Å [TmO₆ octahedron, angles 83 to 97°]", "O1": "1 Tm at 2.26 Å, 2 Er at 2.27 Å and 3 K (2 at 2.76 and 1 at 2.78 Å)", "O2": "1 Tm at 2.26 Å, 2 Er at 2.27 Å and 3 K (2 at 2.77 and 1 at 2.78 Å)"}, "shortest_distances_of_other_pairs_Å": {"K–K": 3.4, "Er–Er": 3.4, "Er–Tm": 3.4, "K–Tm": 3.66, "K–Er": 3.66}, "lowest_mixture_of_other_formulas": [{"formula": "KErO2", "space_group": "R-3m", "share_of_atoms": 0.667, "formation_energy_eV_per_atom": -3.078, "structure_is_from": "the Materials Project"}, {"formula": "KTmO2", "space_group": "R-3m", "share_of_atoms": 0.333, "formation_energy_eV_per_atom": -3.105, "structure_is_from": "the Materials Project"}], "energy_above_that_mixture_meV_per_atom": 0}, "structure": {"cell": {"a": 5.891, "b": 10.204, "c": 6.484, "beta": 107.63}, "sites": [["K", "2a", 0, 0, 0], ["K", "4g", 0, 0.3335, 0], ["Er", "4h", 0, 0.1667, 0.5], ["Tm", "2d", 0, 0.5, 0.5], ["O", "4i", 0.2296, 0, 0.6841], ["O", "8j", 0.2273, 0.3341, 0.6842]], "relaxed_in": "r²SCAN", "before_relaxation": {"source": "a calculated one from the Alexandria database", "space_group": "C2/m", "cell": {"a": 5.953, "b": 10.31, "c": 6.555, "beta": 107.62}, "sites": [["K", "2a", 0, 0, 0], ["K", "4g", 0, 0.3334, 0], ["Er", "4h", 0, 0.1667, 0.5], ["Tm", "2d", 0, 0.5, 0.5], ["O", "4i", 0.2294, 0, 0.6835], ["O", "8j", 0.2271, 0.3341, 0.6836]]}}, "notes_on_the_results": {"notes": ["Through its 6 O, Er shares edges with 3 Er and 3 Tm. Through its 6 O, Tm shares edges with 6 Er. That count leaves out K.", "No moments survive from a start with parallel spins.", "The band gap is indirect, from Γ to the zone-boundary point k = (0, 1, 0). The least direct gap lies at a point near k = (0.51, 0.42, −0.5). Here k is in the reciprocal axes of the conventional cell."]}, "run_times": {"relaxation_and_ground_state": ["The learned potential PET-OMat, first guess at the structure, which DFT may not use (12 atoms): 10 s on 4 vCPUs (AMD EPYC).", "Our DFT code, r²SCAN single point, 2 runs (12 atoms): 20 s (60 k-points, spin-polarised) and 26 s (245 k-points) on 4 vCPUs (Intel Xeon).", "Our DFT code, r²SCAN relaxation (12 atoms, 60 k-points, 5 steps): 23 s on 4 vCPUs (Intel Xeon).", "Our DFT code, r²SCAN single point with band energies (12 atoms, 60 k-points, bands at 119 k-points): 11 s on 16 vCPUs (Intel Xeon).", "Our DFT code, r²SCAN single point with band energies, 2 runs (12 atoms, 60 k-points): 30 s (bands at 63 k-points) and 31 s (bands at 51 k-points) on 4 vCPUs (Intel Xeon).", "Together these used 12 vCPU-minutes."]}}